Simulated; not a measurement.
{"formula": "NaScGeTe3", "space_group": "P2_1/m", "property": "electric field gradients and quadrupole couplings", "method": {"name": "r²SCAN+rVV10", "program": "dft", "known_error": "In our tests on 74 crystals, 83 quadrupole couplings of various elements lay typically 10% from the measured ones, and within 25% four times in five, though small ones can be far off."}, "notes": ["The gradients are for atoms at rest. Vzz is the tensor's principal value of largest size. A coupling is the size of eQVzz/h, for the isotope's tabulated quadrupole moment Q (Stone, IAEA, INDC(NDS)-0833, 2021). A site's number counts its element's sites in the structure's order.", "Spin–orbit coupling is left out, which can move the gradients at and beside Te. In our tests it moved some heavy elements' by next to nothing, and Bi's in Bi₂Se₃ by over half.", "The remaining notes are on the crystal's structure and ground state.", "Without spin–orbit coupling, a narrow gap in r²SCAN+rVV10 of a compound of Sb, Te, Hg or Tl can be too wide as well as too narrow.", "With spin–orbit coupling a gap in r²SCAN+rVV10 is usually too narrow, so it needn't be nearer the real one than the gap without."], "structure": {"cell": {"a": 8.648, "b": 4.106, "c": 10.358, "beta": 105.34}, "sites": [["Na", "2e", 0.2105, 0.25, 0.2627], ["Sc", "2e", 0.6375, 0.25, 0.1623], ["Ge", "2e", 0.1163, 0.25, 0.5455], ["Te", "2e", 0.1074, 0.25, 0.8007], ["Te", "2e", 0.6077, 0.25, 0.8762], ["Te", "2e", 0.6626, 0.25, 0.4514]], "relaxed_in": "r²SCAN+rVV10", "starting_structure": "a calculated one from the Open Quantum Materials Database"}, "values": {"sites": {"Na": {"Vzz_1e21_V_per_m2": 0.59, "asymmetry": 0.01, "Vzz_axis": "at 78° to its shortest bond (to Te)", "isotope": "23Na", "quadrupole_coupling_size_MHz": 1.47, "highest_NQR_line_MHz": 0.737}, "Sc": {"Vzz_1e21_V_per_m2": -0.74, "asymmetry": 0.03, "isotope": "45Sc", "quadrupole_coupling_size_MHz": 3.93, "highest_NQR_line_MHz": 0.843}, "Ge": {"Vzz_1e21_V_per_m2": -3.63, "asymmetry": 0.63, "isotope": "73Ge", "quadrupole_coupling_size_MHz": 17.2, "highest_NQR_line_MHz": 2.78}, "Te1": {"Vzz_1e21_V_per_m2": 36.6, "asymmetry": 0.1}, "Te2": {"Vzz_1e21_V_per_m2": 0.95, "asymmetry": 0.22}, "Te3": {"Vzz_1e21_V_per_m2": -28.8, "asymmetry": 0.48}}}, "ground_state": {"method": "r²SCAN+rVV10", "program": "dft", "energy_above_hull_meV_per_atom": 48, "magnetic_order": "none"}, "run_times": {"this_property": ["r²SCAN+rVV10 single point with electric field gradients (12 atoms, 120 k-points): 13 s on 16 vCPUs (Intel Xeon)."]}}